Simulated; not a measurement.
{"material": "amorphous La₀.₇Er₀.₃O₁.₅ on Si", "family": "amorphous insulators on silicon, germanium and other cubic channels", "design": {"channel": "Si", "host": "La", "guest": "Er", "share": 0.3, "nitrogen": 0}, "what": "one cell of amorphous La₀.₇Er₀.₃O₁.₅", "formula": "Er11La25O54", "method": "Quenched from the melt with the learned potential PET-MAD, which also gave the vibrations, and relaxed with its cell in r²SCAN (our DFT code). The gap with vibrations is from one snapshot, so its difference from the gap at rest is noisy. A gap is at Γ. It passes over one filled level for every 20 anions, and up to as many empty ones that are spread over fewer than ten atoms. The optical permittivity is from r²SCAN in VASP.", "check_against_measurements": {"summary": "This method failed its check, against internal photoemission from one group on 12 channels and photoemission from seven groups on silicon. Between channels, a change in the insulator's conduction edge over the channel's valence edge was 0.68 eV off (root mean square), where 0.5 was allowed and predicting no change gives 0.70. A change of insulator was 0.69 eV off for electrons, against 0.64, and 0.87 for holes, against 0.92. Without silica, both were about twice as far off as predicting no change. Against internal photoemission, the conduction edges of insulators other than silica lay 0.5 eV too low on silicon, on average, and 0.5 eV too high on germanium. Barriers for holes were 0.7 eV too high on average, and Al₂O₃'s and HfO₂'s on silicon 0.9 to 2.3 eV too high. Nine of the alloy channels weren't compared, SiGe among them. The channel's gap, which the barrier for electrons subtracts, is unchecked, as are the density, the permittivity and the bonds.", "properties": {}}, "known_limit": "Where our DFT code holds a lanthanide's 4f shell in the core, it uses pslibrary's PAW files with an added f projector. That projector was set by agreement with VASP, so a repeat in VASP isn't wholly independent.", "caveats": ["The learned potential treated Er as Y. DFT has Er with its 4f shell in the core, so the edges leave out any 4f levels.", "By our own rule, a cell is partly crystallised if its cations' strongest Bragg peak is over half a perfect crystal's. Glassy ones have 0.15 to 0.4 of it, and some lie between.", "The hybrid's gaps of these glasses can miss those of real films by about 2 eV either way. Silica's is 9.9 eV against a measured 8.9 (Afanas'ev and Stesmans, 2000)."], "quench_ps": 13.8, "partly_crystallised": true, "density_g_cm3": 6.945, "optical_permittivity_zz": 4.122, "gap_ev": {"r2scan": 3.822, "hse06": 4.837, "dielectric_dependent_pbe0": 5.51, "dielectric_dependent_pbe0_with_vibrations": 5.441}, "cations": {"Er": {"anions_around": 5.727, "median_bond_angstrom": 2.247}, "La": {"anions_around": 6.48, "median_bond_angstrom": 2.447}}, "largest_force_left_ev_angstrom": 0.041, "structure_from_learned_potential": {"lattice_angstrom": [[11.396, 0.0, 0.0], [0.0, 11.396, 0.0], [0.0, 0.0, 11.396]], "sites_fractional": [["O", 0.8991, 0.2344, 0.6169], ["Er", 0.2801, 0.879, 0.1113], ["O", 0.4633, 0.3556, 0.7824], ["O", 0.9371, 0.6959, 0.3488], ["La", 0.8094, 0.6529, 0.8762], ["La", 0.0084, 0.8635, 0.7038], ["O", 0.6725, 0.023, 0.6471], ["O", 0.2871, 0.1453, 0.7624], ["Er", 0.5439, 0.6976, 0.0399], ["La", 0.1689, 0.1059, 0.9312], ["La", 0.0269, 0.3781, 0.0368], ["La", 0.3661, 0.4357, 0.1134], ["O", 0.0344, 0.0452, 0.7782], ["O", 0.0879, 0.7943, 0.1327], ["La", 0.5974, 0.2661, 0.2861], ["La", 0.5738, 0.8526, 0.554], ["O", 0.2392, 0.8794, 0.9177], ["Er", 0.9268, 0.8929, 0.0393], ["O", 0.4654, 0.5357, 0.9605], ["O", 0.4663, 0.8696, 0.3838], ["O", 0.7041, 0.5542, 0.0253], ["O", 0.0166, 0.2456, 0.2226], ["Er", 0.3002, 0.9528, 0.4569], ["O", 0.0574, 0.2892, 0.8384], ["O", 0.9831, 0.5321, 0.8971], ["La", 0.2443, 0.6692, 0.5955], ["Er", 0.277, 0.3517, 0.8114], ["O", 0.6069, 0.7396, 0.8622], ["O", 0.7719, 0.7786, 0.0787], ["La", 0.2108, 0.1667, 0.2424], ["O", 0.7976, 0.2049, 0.3465], ["Er", 0.7421, 0.3611, 0.6353], ["Er", 0.6748, 0.9162, 0.8147], ["O", 0.3793, 0.2698, 0.2845], ["La", 0.149, 0.6664, 0.9412], ["O", 0.4289, 0.0025, 0.5926], ["O", 0.2103, 0.9645, 0.2799], ["La", 0.0283, 0.4601, 0.7056], ["O", 0.2306, 0.1432, 0.4537], ["O", 0.4127, 0.7589, 0.6878], ["O", 0.588, 0.3266, 0.5195], ["O", 0.5065, 0.0159, 0.8396], ["La", 0.6405, 0.3805, 0.9389], ["La", 0.9269, 0.3684, 0.3689], ["O", 0.2411, 0.3025, 0.0039], ["O", 0.8783, 0.9626, 0.2233], ["O", 0.738, 0.8799, 0.4333], ["O", 0.9522, 0.4877, 0.204], ["O", 0.9971, 0.0801, 0.0326], ["La", 0.7849, 0.6032, 0.2026], ["O", 0.2229, 0.5443, 0.7847], ["La", 0.8104, 0.0675, 0.5026], ["La", 0.3046, 0.3693, 0.4579], ["O", 0.1344, 0.4429, 0.3881], ["O", 0.4965, 0.8896, 0.096], ["O", 0.0342, 0.6637, 0.6336], ["O", 0.6916, 0.245, 0.782], ["O", 0.418, 0.507, 0.3147], ["O", 0.3478, 0.6951, 0.1299], ["Er", 0.8574, 0.1465, 0.1614], ["La", 0.8385, 0.6799, 0.5314], ["O", 0.8256, 0.2804, 0.0173], ["O", 0.1878, 0.3482, 0.6314], ["La", 0.8743, 0.1655, 0.8469], ["Er", 0.3447, 0.9264, 0.7576], ["Er", 0.5677, 0.5084, 0.4396], ["La", 0.1125, 0.1549, 0.6219], ["O", 0.8736, 0.4781, 0.552], ["La", 0.6676, 0.8925, 0.2372], ["O", 0.981, 0.7806, 0.8928], ["O", 0.2077, 0.8852, 0.6207], ["O", 0.7066, 0.5012, 0.7649], ["La", 0.5109, 0.1693, 0.6876], ["O", 0.8029, 0.8023, 0.7038], ["O", 0.6328, 0.6459, 0.5469], ["La", 0.505, 0.0865, 0.0356], ["O", 0.6499, 0.0941, 0.1856], ["O", 0.31, 0.0689, 0.0834], ["O", 0.4006, 0.5314, 0.5582], ["O", 0.9896, 0.9815, 0.5158], ["Er", 0.4092, 0.7006, 0.3053], ["O", 0.2362, 0.7395, 0.3984], ["La", 0.0244, 0.8818, 0.3329], ["O", 0.7848, 1.0, 0.9374], ["O", 0.1694, 0.5235, 0.087], ["La", 0.5034, 0.5781, 0.7468], ["O", 0.5318, 0.2987, 0.0904], ["O", 0.5938, 0.6858, 0.2418], ["La", 0.1141, 0.6059, 0.2646], ["O", 0.7131, 0.446, 0.3231]]}, "structure_after_r2scan": {"lattice_angstrom": [[11.089, 0.005, 0.075], [0.005, 11.583, -0.012], [0.075, -0.012, 11.498]], "sites_fractional": [["O", 0.8991, 0.2359, 0.618], ["Er", 0.2812, 0.8804, 0.1123], ["O", 0.4633, 0.3572, 0.7874], ["O", 0.9348, 0.6944, 0.3478], ["La", 0.8086, 0.6563, 0.8772], ["La", 0.0029, 0.8654, 0.7033], ["O", 0.6769, 0.0219, 0.6504], ["O", 0.2897, 0.1556, 0.7626], ["Er", 0.5403, 0.6996, 0.0416], ["La", 0.1748, 0.1064, 0.9314], ["La", 0.0271, 0.3792, 0.0368], ["La", 0.3653, 0.434, 0.1153], ["O", 0.039, 0.0435, 0.7771], ["O", 0.0882, 0.7987, 0.1308], ["La", 0.5985, 0.2686, 0.281], ["La", 0.5796, 0.8533, 0.5503], ["O", 0.246, 0.8799, 0.9208], ["Er", 0.9301, 0.8932, 0.036], ["O", 0.4576, 0.5429, 0.9646], ["O", 0.4637, 0.87, 0.3853], ["O", 0.6997, 0.5581, 0.0251], ["O", 0.0217, 0.2449, 0.2206], ["Er", 0.296, 0.948, 0.4607], ["O", 0.0556, 0.2894, 0.8398], ["O", 0.9825, 0.5322, 0.8992], ["La", 0.2424, 0.6665, 0.5934], ["Er", 0.2747, 0.3523, 0.8118], ["O", 0.6036, 0.7407, 0.8669], ["O", 0.7801, 0.7784, 0.0795], ["La", 0.2135, 0.1602, 0.2488], ["O", 0.7996, 0.2058, 0.3429], ["Er", 0.7393, 0.357, 0.6386], ["Er", 0.6704, 0.9107, 0.8101], ["O", 0.3775, 0.2781, 0.2845], ["La", 0.1532, 0.6658, 0.9401], ["O", 0.425, 0.9976, 0.5952], ["O", 0.2116, 0.9598, 0.2836], ["La", 0.0234, 0.4578, 0.7091], ["O", 0.2385, 0.1388, 0.4565], ["O", 0.413, 0.7564, 0.6897], ["O", 0.5885, 0.3235, 0.5234], ["O", 0.503, 0.0113, 0.8373], ["La", 0.6427, 0.3824, 0.9382], ["La", 0.9257, 0.371, 0.3669], ["O", 0.2434, 0.3038, 0.0008], ["O", 0.8807, 0.9671, 0.2141], ["O", 0.743, 0.8913, 0.4275], ["O", 0.9528, 0.4871, 0.2042], ["O", 0.9947, 0.0794, 0.028], ["La", 0.782, 0.6035, 0.2019], ["O", 0.2306, 0.5428, 0.7862], ["La", 0.8116, 0.0734, 0.5012], ["La", 0.3023, 0.3712, 0.4598], ["O", 0.1331, 0.4515, 0.3909], ["O", 0.4966, 0.8915, 0.092], ["O", 0.0309, 0.6611, 0.6414], ["O", 0.6911, 0.2458, 0.7844], ["O", 0.42, 0.5144, 0.3216], ["O", 0.346, 0.7018, 0.1387], ["Er", 0.862, 0.1473, 0.1614], ["La", 0.8405, 0.6697, 0.5327], ["O", 0.8231, 0.2751, 0.0202], ["O", 0.1862, 0.3498, 0.6337], ["La", 0.8724, 0.1602, 0.8496], ["Er", 0.3452, 0.9166, 0.7561], ["Er", 0.5646, 0.5018, 0.4476], ["La", 0.1144, 0.1559, 0.6235], ["O", 0.869, 0.4725, 0.5511], ["La", 0.6684, 0.895, 0.2328], ["O", 0.9831, 0.7821, 0.8904], ["O", 0.2066, 0.878, 0.6239], ["O", 0.7093, 0.501, 0.7606], ["La", 0.5062, 0.1653, 0.6918], ["O", 0.7943, 0.7979, 0.6978], ["O", 0.6306, 0.6507, 0.525], ["La", 0.51, 0.0844, 0.0317], ["O", 0.6523, 0.0955, 0.1812], ["O", 0.3103, 0.0676, 0.0873], ["O", 0.4012, 0.5251, 0.5655], ["O", 0.9957, 0.9876, 0.5126], ["Er", 0.4131, 0.7027, 0.3079], ["O", 0.2355, 0.7385, 0.4012], ["La", 0.0173, 0.8811, 0.3307], ["O", 0.7857, 0.9873, 0.9262], ["O", 0.1722, 0.5257, 0.0846], ["La", 0.4947, 0.5764, 0.7561], ["O", 0.532, 0.2987, 0.0868], ["O", 0.5926, 0.6959, 0.2317], ["La", 0.1175, 0.6091, 0.2625], ["O", 0.7073, 0.4462, 0.3216]]}, "run_times": ["r²SCAN and HSE06 on the channel's crystal in our DFT code (8 atoms): 26 s on 16 vCPUs (Intel Xeon).", "melt, quench and vibrations of the glass with PET-MAD, 6 runs (90 atoms): 1,551 to 2,397 s each on 4 vCPUs (AMD EPYC).", "r²SCAN relaxation of the glass in our DFT code, 6 runs (90 atoms): 178 to 2,079 s each on 16 vCPUs (AMD EPYC, Intel Xeon).", "levels of the glass in our DFT code, once with HSE06 and twice with dielectric-dependent PBE0, 6 runs (90 atoms): 244 to 489 s each on 16 vCPUs (AMD EPYC, Intel Xeon).", "melt and quench of the insulator on the channel with PET-MAD, 10 runs (204 atoms): 689 to 1,057 s each on 16 vCPUs (AMD EPYC, Intel Xeon).", "r²SCAN relaxation of the stack in our DFT code, 10 runs (204 atoms): 182 to 595 s each on 16 vCPUs (AMD EPYC, Intel Xeon)."]}